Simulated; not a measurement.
{"formula": "LaAg2TeO6", "space_group": "P2_1/c", "property": "electric field gradients and quadrupole couplings", "method": {"name": "r²SCAN", "program": "dft", "known_error": "In our tests on 74 crystals, none a known magnet or with a U, 83 quadrupole couplings lay typically 10% from the measured ones, but small ones can be far off, and in four salts with nearly degenerate d orbitals Fe's Mössbauer splittings were mostly 1.6 to 3 times too large."}, "notes": ["The gradients are for atoms at rest. Vzz is the tensor's principal value of largest size. A coupling is the size of eQVzz/h, for the isotope's tabulated quadrupole moment Q (Stone, IAEA, INDC(NDS)-0833, 2021). A site's number counts its element's sites in the structure's order.", "Spin–orbit coupling is left out, which can move the gradients at and beside Te. In our tests it moved some heavy elements' by next to nothing, and Bi's in Bi₂Se₃ by over half.", "The gradients are those of the magnetic state, whose order, uneven filling of the orbitals or slight distortion can give a site a gradient or an asymmetry that the structure's symmetry forbids. Where it makes a site's atoms differ, the largest is given. An NQR line leaves out the hyperfine field of that order, which would split it.", "The remaining notes are on the crystal's structure and ground state.", "Without a U, r²SCAN can turn an insulating oxide or halide with moments into a metal.", "r²SCAN can give a metal moments that are too large, or that the real one lacks, and can choose the wrong order."], "caution": "Some of these results are doubtful; see the notes after them.", "structure": {"cell": {"a": 5.606, "b": 5.925, "c": 9.893, "beta": 123.61}, "sites": [["Ag", "4e", 0.2481, 0.0548, 0.7349], ["La", "2a", 0, 0, 0], ["Te", "2d", 0.5, 0, 0.5], ["O", "4e", 0.1561, 0.0839, 0.2875], ["O", "4e", 0.2785, 0.6833, 0.0486], ["O", "4e", 0.4245, 0.2459, 0.094]], "relaxed_in": "r²SCAN", "starting_structure": "a calculated one from the Alexandria database"}, "values": {"sites": {"Ag": {"Vzz_1e21_V_per_m2": -2.41, "asymmetry": 0.87}, "La": {"Vzz_1e21_V_per_m2": 16.9, "asymmetry": 0.98, "isotope": "139La", "quadrupole_coupling_size_MHz": 84.4, "highest_NQR_line_MHz": 16.2}, "Te": {"Vzz_1e21_V_per_m2": 6.01, "asymmetry": 0.41}, "O1": {"Vzz_1e21_V_per_m2": -9.45, "asymmetry": 0.61, "isotope": "17O", "quadrupole_coupling_size_MHz": 5.85, "highest_NQR_line_MHz": 1.65}, "O2": {"Vzz_1e21_V_per_m2": 9.4, "asymmetry": 0.16, "isotope": "17O", "quadrupole_coupling_size_MHz": 5.82, "highest_NQR_line_MHz": 1.74}, "O3": {"Vzz_1e21_V_per_m2": 9.81, "asymmetry": 0.57, "isotope": "17O", "quadrupole_coupling_size_MHz": 6.07, "highest_NQR_line_MHz": 1.72}}}, "ground_state": {"method": "r²SCAN", "program": "dft", "energy_above_hull_meV_per_atom": 72, "magnetic_order": "ferromagnetic", "kind_of_order_is_decided_in_this_method": false}, "notes_on_the_results": {"notes": ["At Ag, Te, O1, O2 and O3, a coarser mesh of k-points may change the gradient by up to a quarter, or by 0.04 × 10²¹ V/m² where it is small.", "Where the asymmetry is near 1, Vzz's sign and axis say little.", "The remaining notes are on the crystal's structure and ground state.", "The magnetic order is undecided, since the lowest states are too close to rank with confidence."]}, "run_times": {"this_property": ["r²SCAN single point with electric field gradients, 2 runs (20 atoms, spin-polarised): 61 s (336 k-points) and 1.7 min (672 k-points) on 16 vCPUs (AMD EPYC)."]}}